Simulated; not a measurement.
{"case": "Al in place of Si at the interface of Ti₃SiC₂(0001) on 4H-SiC(0001)", "method": "The results below are calculated by density functional theory, and not measured. Each follows the name of its functional. The learned potential PET-MAD relaxed 71 starting structures. From its lowest and displacements of the best, r²SCAN in our DFT code (PAW, 500 eV, Gaussian smearing of 0.1 eV) relaxed 14 to 0.02 eV/Å on a shifted 4×4 k-mesh, and gave the listed sites' values on 8×8. The slab has a dipole correction. Its two ends are held, at the distance that PET-MAD's relaxation or else the clean cell gave, unless r²SCAN's stress across it was over 0.3 GPa and so reset that. HSE06, also in our DFT code, ran on the whole cell at r²SCAN's structures. Its value is its difference from r²SCAN on 5×5, added to r²SCAN's. Taking that on 4×4 instead moves the energies and shifts that are given by up to 0.02 eV. For 3 of HSE06's sites our DFT code warned that a state with a gap or unpaired electrons might lie lower, which wasn't pursued. Band edges are the bulk crystal's in the same functional, placed in the cell by the potential at its atoms. For the lower density, only each region's lowest site, and any undistorted rival of a distorted one, were relaxed again by r²SCAN in a wider cell, with spin where they had it and values on 3×3. The meshes leave a change of under about 0.03 eV between the densities unresolved. A site has spin only where a moment is given. Nothing has spin–orbit coupling.", "check_against_measurements": "Too few measurements were found to check this method on compounds: r²SCAN missed 5 measured shifts of the barrier, all but one by hydrogen at an unknown density, by 0.06 eV (root mean square), against 0.14 eV for guessing no change. At contacts on Si and Ge the same method failed its checks of both segregation energies and shifts. No measurement tested a segregation or partition energy at a contact on a compound, which site is lowest, the barriers themselves, or any value in HSE06 or at the lower density.", "numerical_checks": "In 24 cases at contacts, r²SCAN single points in VASP came within 0.08 eV of our DFT code's for one segregation energy each and any shift, and a finer k-mesh moved those by up to 0.04 eV. A longer search found no lower site for that energy but for a form of Se in Si that only a dense sheet can take. A slab thinner by a fifth moved four dopants' energies at one contact by up to 0.07 eV from the semiconductor's interior and 0.13 eV from the metal's.", "limits": "This is one ordered interface at 0 K, with one dopant atom in each cell. It has no steps, dislocations, vacancies, clusters or second phases, which can dominate a real sample, and nothing tests whether so much of the dopant would dissolve.", "interface": "Calculated figures here are r²SCAN's, unless another method is named. Ti₃SiC₂ (MAX phase, space group P6_3/mmc, with a = 3.07 and c = 17.68 Å before straining) is laid with its (0001) face on 4H-SiC(0001), and its [1 0 −1 0] direction along the semiconductor's [1 0 −1 0]. The semiconductor has r²SCAN's own lattice, and the contact is strained to fit it, by +0.3% both along that direction and across it. This orientation was picked because it fits a small cell, and needn't be the one in which a real film grows. The 4H-SiC ends in a plane of 4 Si. The next plane has 4 Ti, and the one over it 4 C. The bonds from the semiconductor to the contact, up to 1.2 times the sum of the covalent radii, are 12 Si–Ti of 2.72 Å and 4 C–Ti of 2.70 Å. The contact's interior is taken around its first Si plane, and so has only the Ti sites next to Si. The slab has 23 Å of the semiconductor under 16 Å of the contact. The contact's far face is held on the strained crystal's sites, and is covered by 4 hydrogen atoms, since it turned magnetic when bare. Hydrogen closes every bond of the semiconductor's far face. A thick or doped crystal would screen the semiconductor's polarisation, but this slab doesn't, so an electron's energy falls by 0.024 eV for each Å of depth. The learned potential PET-MAD searched over where the contact begins and how the two lie, and r²SCAN relaxed 3 of its lowest structures. The lowest of those was taken, with chemical potentials in the middle of their range. Short anneals with that potential then found no lower arrangement of the same atoms. The search may have missed a lower structure, and kept only abrupt ones, so any mixing or further reaction of the two crystals is left out. The structure wasn't compared with a measured one.", "definitions": "The segregation energy is that of the cell with Al on the lowest site found at the interface, less that with it on the lowest found in one side's interior, both in place of Si. It is negative where the dopant prefers the interface, which reaches from about 3.8 Å under the boundary to 4.1 Å over it. The boundary is the height at which 4H-SiC, below, meets Ti₃SiC₂. The energies in sites count from that lowest site at the interface. Every cell is neutral and has one dopant, so in an interior too the dopants form a sheet. Its carriers can pass to the other side, 1 to 2 nm away, so that reference isn't a bulk crystal's at a set Fermi level. The shift is the doped cell's barrier for electrons less the clean cell's, from the electrostatic potential at the deep atoms of each side, so that it includes any band bending in the first 1 to 2 nm. The barrier for holes changes by as much the other way. A barrier lies between the Fermi level and a band edge of bulk 4H-SiC, and is negative where the Fermi level is in that band. It wasn't tried in place of C or Ti or as an interstitial, where it may lie lower.", "warnings": ["Inside 4H-SiC the dopant trades some charge with Ti₃SiC₂, which lowers that reference by an amount that depends on its depth and density.", "Some of these results are doubtful; see the notes after them."], "dopant_density_in_1e14_per_cm2": 3.05, "segregation_energy_eV": {"from the interior of 4H-SiC": {"r2SCAN": -0.93, "HSE06": -1.13}, "from the interior of Ti₃SiC₂": {"r2SCAN": 0.12, "HSE06": 0.29}}, "electron_barrier_shift_eV": {"r2SCAN": 1.06, "HSE06": 1.2}, "lowest_site_at_the_interface": {"relaxed_in": "r2SCAN", "place": "the third atomic layer of 4H-SiC", "sort": "in place of Si", "height_over_the_boundary_A": -3.5, "neighbours": "4 C at 1.93 to 2.06 Å", "replaces_atom": 46}, "partition_energy_eV": {"inside Ti₃SiC₂ less inside 4H-SiC": {"r2SCAN": -1.05, "HSE06": -1.42}}, "barriers_eV": {"r2SCAN": {"clean": {"for electrons": 1.03, "for holes": 1.57}, "doped": {"for electrons": 2.09, "for holes": 0.51}}, "HSE06": {"clean": {"for electrons": 1.17, "for holes": 1.96}, "doped": {"for electrons": 2.37, "for holes": 0.76}}}, "at_a_lower_density_in_r2SCAN": {"dopant_density_in_1e14_per_cm2": 0.76, "segregation_energy_eV": {"from the interior of 4H-SiC": -0.46, "from the interior of Ti₃SiC₂": -0.24}, "electron_barrier_shift_eV": 0.32, "neighbours_at_the_interface": "4 C at 1.97 to 2.02 Å"}, "sites": [{"relaxed_in": "r2SCAN", "place": "the interior of 4H-SiC", "sort": "in place of Si", "height_over_the_boundary_A": -13.6, "neighbours": "4 C at 1.96 to 1.98 Å", "replaces_atom": 38, "counts_as_the_interface": false, "energy_eV": {"r2SCAN": 1.02}, "raises_the_upper_ends_levels_against_the_lowers_by_eV": {"r2SCAN": -1.92}}, {"relaxed_in": "r2SCAN", "place": "the interior of 4H-SiC", "sort": "in place of Si", "height_over_the_boundary_A": -11.1, "neighbours": "4 C at 1.96 to 1.99 Å", "replaces_atom": 40, "counts_as_the_interface": false, "energy_eV": {"r2SCAN": 0.93, "HSE06": 1.13}, "raises_the_upper_ends_levels_against_the_lowers_by_eV": {"r2SCAN": -1.87}}, {"relaxed_in": "r2SCAN", "place": "the fifth atomic layer of 4H-SiC", "sort": "in place of Si", "height_over_the_boundary_A": -6.1, "neighbours": "4 C at 1.94 to 2.02 Å", "replaces_atom": 44, "counts_as_the_interface": false, "energy_eV": {"r2SCAN": 0.54}, "raises_the_upper_ends_levels_against_the_lowers_by_eV": {"r2SCAN": -1.71}}, {"relaxed_in": "r2SCAN", "place": "the third atomic layer of 4H-SiC", "sort": "in place of Si", "height_over_the_boundary_A": -3.5, "neighbours": "4 C at 1.93 to 2.06 Å", "replaces_atom": 46, "counts_as_the_interface": true, "energy_eV": {"r2SCAN": 0.0, "HSE06": 0.0}, "electron_barrier_shift_eV": {"r2SCAN": 1.06, "HSE06": 1.2}}, {"relaxed_in": "r2SCAN", "place": "the first atomic layer of 4H-SiC", "sort": "in place of Si", "height_over_the_boundary_A": -1.1, "neighbours": "3 C at 1.92 Å and 3 Ti at 2.74 Å", "replaces_atom": 48, "counts_as_the_interface": true, "energy_eV": {"r2SCAN": 0.22}, "electron_barrier_shift_eV": {"r2SCAN": 0.31}}, {"relaxed_in": "r2SCAN", "place": "the interior of Ti₃SiC₂", "sort": "in place of Si", "height_over_the_boundary_A": 7.8, "neighbours": "6 Ti at 2.75 to 2.77 Å", "replaces_atom": 106, "counts_as_the_interface": false, "energy_eV": {"r2SCAN": -0.12, "HSE06": -0.29}}], "change_in_an_electrons_potential_energy": {"about": "In r²SCAN, with the dopant on that lowest site: the median over the other atoms in slices of 4 Å, against the deep atoms of 4H-SiC.", "height_over_the_boundary_A": [-24, -22, -18, -14, -10, -6, -2, 2, 6, 10, 13, 17], "eV": [-0.01, 0.0, 0.0, 0.0, 0.01, 0.03, -0.87, -1.04, -1.04, -1.06, -1.06, -1.06]}, "structures": {"about": "Cartesian positions in Å, both relaxed in r²SCAN. The doped one has the lowest site at the interface, and began from PET-MAD's relaxed structure. Atoms count from 1.", "cell": [[6.1552, 0.0, 0.0], [-3.0776, 5.3306, 0.0], [0.0, 0.0, 56.535]], "boundary_z": 31.9, "held_atoms": [1, 2, 9, 10, 17, 18, 25, 26, 33, 34, 35, 36, 109, 110, 116, 117, 123, 124, 130, 131, 133, 134, 135, 136], "clean": ["C -0.002 3.566 7.616", "Si 1.537 4.454 8.207", "C 1.536 4.454 10.091", "Si -0.002 0.012 10.726", "C -0.003 0.012 12.617", "Si 1.536 4.454 13.245", "C 1.536 4.454 15.129", "Si -0.003 3.566 15.763", "C 1.537 0.900 7.616", "Si 3.075 1.789 8.207", "C 3.075 1.789 10.091", "Si -1.541 2.677 10.726", "C -1.541 2.677 12.617", "Si 3.075 1.789 13.245", "C 3.075 1.789 15.129", "Si 1.536 0.900 15.763", "C 3.075 3.566 7.616", "Si -1.541 4.454 8.207", "C -1.541 4.454 10.091", "Si 3.075 0.012 10.726", "C 3.075 0.012 12.617", "Si -1.541 4.454 13.245", "C -1.541 4.454 15.129", "Si 3.075 3.565 15.763", "C 4.614 0.900 7.616", "Si -0.002 1.789 8.207", "C -0.002 1.789 10.091", "Si 1.536 2.677 10.726", "C 1.536 2.677 12.617", "Si -0.003 1.789 13.245", "C -0.003 1.789 15.129", "Si 4.614 0.900 15.763", "H -0.002 3.566 6.517", "H 1.537 0.900 6.517", "H 3.075 3.566 6.517", "H 4.614 0.900 6.517", "C -0.003 3.565 17.654", "Si 1.536 4.454 18.282", "C 1.536 4.454 20.166", "Si -0.003 0.011 20.800", "C -0.002 0.011 22.691", "Si 1.537 4.453 23.319", "C 1.537 4.453 25.203", "Si -0.002 3.565 25.838", "C -0.001 3.564 27.730", "Si 1.538 4.453 28.356", "C 1.538 4.452 30.233", "Si 0.000 0.010 30.877", "C 1.536 0.900 17.654", "Si 3.075 1.788 18.282", "C 3.075 1.788 20.166", "Si -1.541 2.677 20.800", "C -1.541 2.676 22.691", "Si 3.075 1.788 23.319", "C 3.076 1.788 25.203", "Si 1.537 0.899 25.838", "C 1.538 0.899 27.730", "Si 3.077 1.787 28.355", "C 3.077 1.787 30.232", "Si -1.539 2.675 30.877", "C 3.075 3.565 17.654", "Si -1.542 4.454 18.281", "C -1.541 4.454 20.166", "Si 3.075 0.011 20.800", "C 3.075 0.011 22.691", "Si -1.541 4.453 23.319", "C -1.541 4.453 25.203", "Si 3.076 3.565 25.838", "C 3.076 3.564 27.730", "Si -1.540 4.453 28.356", "C -1.539 4.452 30.233", "Si 3.077 0.010 30.877", "C 4.614 0.900 17.654", "Si -0.003 1.788 18.282", "C -0.003 1.788 20.166", "Si 1.536 2.677 20.801", "C 1.536 2.676 22.691", "Si -0.002 1.788 23.319", "C -0.002 1.788 25.203", "Si 4.615 0.899 25.838", "C 4.615 0.899 27.730", "Si -0.001 1.787 28.355", "C 0.000 1.787 30.232", "Si 1.538 2.675 30.877", "Ti 0.002 0.009 35.308", "Ti 3.081 3.563 37.697", "Ti -1.539 4.452 32.931", "C -1.536 4.451 36.610", "C 3.080 3.563 34.055", "Ti -1.537 2.675 35.308", "Ti 4.619 0.898 37.697", "Ti 0.000 1.787 32.931", "C 0.003 1.786 36.610", "C 4.619 0.898 34.055", "Ti 3.080 0.009 35.308", "Ti 0.003 3.563 37.697", "Ti 1.539 4.452 32.931", "C 1.542 4.451 36.610", "C 0.002 3.563 34.055", "Ti 1.541 2.675 35.308", "Ti 1.542 0.898 37.697", "Ti 3.078 1.787 32.931", "C 3.080 1.786 36.610", "C 1.541 0.898 34.055", "Ti 3.086 3.561 41.746", "Si 0.005 0.009 39.733", "C -1.529 4.449 42.856", "Ti 0.011 0.006 44.130", "Ti -1.525 4.447 46.520", "Si 0.014 0.005 48.549", "C 3.089 3.560 45.419", "Ti 4.625 0.896 41.746", "Si -1.534 2.674 39.733", "C 0.010 1.784 42.856", "Ti -1.528 2.672 44.130", "Ti 0.014 1.782 46.520", "Si -1.525 2.670 48.549", "C 4.628 0.894 45.419", "Ti 0.008 3.561 41.746", "Si 3.082 0.009 39.733", "C 1.548 4.449 42.856", "Ti 3.088 0.006 44.130", "Ti 1.553 4.447 46.520", "Si 3.092 0.005 48.549", "C 0.011 3.560 45.419", "Ti 1.547 0.896 41.746", "Si 1.544 2.674 39.733", "C 3.087 1.784 42.856", "Ti 1.550 2.672 44.130", "Ti 3.092 1.782 46.520", "Si 1.553 2.670 48.549", "C 1.550 0.894 45.419", "H 0.014 0.005 50.035", "H -1.525 2.670 50.035", "H 3.092 0.005 50.035", "H 1.552 2.670 50.035"], "doped": ["C -0.002 3.566 7.635", "Si 1.537 4.454 8.225", "C 1.538 4.454 10.111", "Si -0.001 0.012 10.747", "C 0.000 0.012 12.639", "Si 1.539 4.454 13.267", "C 1.540 4.453 15.153", "Si 0.001 3.565 15.788", "C 1.537 0.900 7.635", "Si 3.075 1.789 8.225", "C 3.076 1.789 10.111", "Si -1.540 2.677 10.747", "C -1.539 2.677 12.639", "Si 3.077 1.788 13.267", "C 3.078 1.788 15.153", "Si 1.540 0.900 15.788", "C 3.075 3.566 7.635", "Si -1.541 4.454 8.225", "C -1.540 4.454 10.111", "Si 3.077 0.012 10.746", "C 3.077 0.012 12.638", "Si -1.539 4.454 13.267", "C -1.538 4.453 15.153", "Si 3.079 3.565 15.788", "C 4.614 0.900 7.635", "Si -0.002 1.789 8.225", "C -0.001 1.789 10.111", "Si 1.538 2.677 10.747", "C 1.539 2.677 12.639", "Si 0.000 1.788 13.267", "C 0.001 1.788 15.153", "Si 4.617 0.900 15.788", "H -0.002 3.566 6.535", "H 1.537 0.900 6.535", "H 3.075 3.566 6.535", "H 4.614 0.900 6.535", "C 0.002 3.565 17.680", "Si 1.541 4.453 18.308", "C 1.541 4.453 20.193", "Si 0.002 0.010 20.829", "C 0.003 0.010 22.721", "Si 1.542 4.453 23.355", "C 1.543 4.452 25.245", "Si 0.001 3.562 25.878", "C -0.039 3.538 27.754", "Al 1.544 4.452 28.385", "C 1.546 4.452 30.448", "Si 0.020 0.017 30.882", "C 1.541 0.899 17.680", "Si 3.079 1.788 18.308", "C 3.080 1.788 20.194", "Si -1.536 2.676 20.829", "C -1.535 2.676 22.722", "Si 3.081 1.787 23.348", "C 3.081 1.786 25.232", "Si 1.544 0.899 25.857", "C 1.544 0.898 27.771", "Si 3.102 1.798 28.330", "C 3.086 1.787 30.281", "Si -1.532 2.675 30.872", "C 3.079 3.565 17.680", "Si -1.537 4.453 18.308", "C -1.536 4.453 20.194", "Si 3.081 0.010 20.829", "C 3.082 0.010 22.721", "Si -1.535 4.453 23.348", "C -1.534 4.454 25.232", "Si 3.086 3.562 25.878", "C 3.128 3.538 27.754", "Si -1.533 4.430 28.330", "C -1.532 4.450 30.281", "Si 3.072 0.017 30.882", "C 4.618 0.899 17.680", "Si 0.002 1.788 18.308", "C 0.003 1.788 20.194", "Si 1.542 2.677 20.829", "C 1.542 2.677 22.721", "Si 0.004 1.787 23.348", "C 0.006 1.786 25.232", "Si 4.621 0.902 25.878", "C 4.622 0.950 27.754", "Si -0.014 1.798 28.329", "C 0.005 1.787 30.280", "Si 1.545 2.660 30.882", "Ti 0.006 0.008 35.304", "Ti 3.086 3.562 37.685", "Ti -1.532 4.456 32.924", "C -1.531 4.451 36.595", "C 3.085 3.563 34.030", "Ti -1.531 2.674 35.304", "Ti 4.626 0.897 37.684", "Ti 0.010 1.785 32.925", "C 0.008 1.785 36.595", "C 4.624 0.898 34.030", "Ti 3.087 0.008 35.304", "Ti 0.009 3.562 37.685", "Ti 1.545 4.452 32.902", "C 1.547 4.451 36.594", "C 0.008 3.563 34.030", "Ti 1.547 2.676 35.304", "Ti 1.548 0.897 37.686", "Ti 3.080 1.785 32.924", "C 3.085 1.786 36.595", "C 1.546 0.897 34.047", "Ti 3.088 3.561 41.744", "Si 0.006 0.009 39.726", "C -1.527 4.449 42.855", "Ti 0.012 0.006 44.128", "Ti -1.525 4.447 46.520", "Si 0.014 0.005 48.549", "C 3.090 3.560 45.420", "Ti 4.627 0.895 41.745", "Si -1.529 2.673 39.726", "C 0.012 1.783 42.856", "Ti -1.527 2.672 44.128", "Ti 0.014 1.782 46.520", "Si -1.525 2.670 48.549", "C 4.629 0.894 45.420", "Ti 0.011 3.561 41.745", "Si 3.087 0.008 39.726", "C 1.550 4.449 42.856", "Ti 3.090 0.006 44.128", "Ti 1.553 4.447 46.520", "Si 3.092 0.005 48.549", "C 0.012 3.560 45.420", "Ti 1.550 0.896 41.744", "Si 1.545 2.675 39.726", "C 3.089 1.784 42.855", "Ti 1.551 2.671 44.129", "Ti 3.092 1.782 46.520", "Si 1.553 2.670 48.549", "C 1.551 0.894 45.420", "H 0.014 0.005 50.035", "H -1.525 2.670 50.035", "H 3.092 0.005 50.035", "H 1.552 2.670 50.035"]}, "notes_on_the_results": {"warnings": ["The clean cell has a built-in field, so its band edges are followed to the boundary, and in r²SCAN its barriers change by 0.02 eV for each Å by which that is placed differently.", "In r²SCAN a site about halfway to the interior of 4H-SiC differs from the like site there by −0.39 eV, so that reference depends on its depth or its neighbours.", "In r²SCAN the segregation energy from 4H-SiC changes by +0.47 eV at the lower density, so the main value isn't a lone dopant's.", "In r²SCAN Al lies lower inside Ti₃SiC₂ than on any site that was found at the interface.", "In r²SCAN the segregation energy from Ti₃SiC₂ changes by −0.36 eV at the lower density, so the main value isn't a lone dopant's."]}, "run_times": ["r²SCAN relaxation in our DFT code, 22 runs (136 atoms): 79 to 322 s each on 16 vCPUs (AMD EPYC).", "search of the dopant's sites with the learned potential PET-MAD (136 atoms): 179 s on 16 vCPUs (AMD EPYC).", "r²SCAN single point in our DFT code, 19 runs (136 atoms): 83 to 404 s each on 16 vCPUs (AMD EPYC).", "HSE06 single point in our DFT code, 8 runs (136 atoms): 186 to 347 s each on 32 vCPUs (AMD EPYC).", "r²SCAN relaxation in our DFT code, 4 runs (544 atoms): 137 to 687 s each on 32 vCPUs (AMD EPYC).", "r²SCAN single point in our DFT code, 4 runs (544 atoms): 354 to 723 s each on 32 vCPUs (AMD EPYC).", "r²SCAN band edges of a bulk crystal in our DFT code, 2 runs (8 atoms): 7 s each on 16 vCPUs (AMD EPYC).", "HSE06 band edges of a bulk crystal in our DFT code (8 atoms): 13 s on 16 vCPUs (AMD EPYC)."]}